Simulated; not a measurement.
{"formula": "CoPtS4", "space_group": "C2/m", "property": "relaxed structure and formation energy", "method": {"name": "r²SCAN+rVV10", "program": "dft", "known_error": "On layered crystals in our tests, it missed measured formation enthalpies by 0.08 eV per atom and volumes by 1.9% on average. Its competing phases and elements may have used any of our builds. Put on one zero, their energies agreed within 0.13 meV per atom in nine of ten, but about one magnetic run in fifty ended in another state."}, "notes": ["A learned potential took the relaxation's first steps, and DFT finished it. No distortion of lower symmetry was looked for, except any that an order of spins or orbitals brings, so the crystal may be unstable against one.", "The values with spin–orbit coupling rest on a further run, with no atom moved. All the others leave it out.", "The hull is built from a list of measured and predicted phases of these elements, in the same method. Most of those were relaxed by a learned potential and then loosely by DFT, which in a few left the potential's cell as it was.", "In our tests the cohesive energies of 22 transition metals missed by 0.4 eV per atom on average, and a compound carries its elements' errors in proportion.", "The states at the Fermi level are averaged over about 0.1 eV.", "A label such as S1 counts that element's sites, in the structure's order.", "Our list of phases has no other structure of this formula, so none was compared."], "values": {"formation_energy_eV_per_atom": -0.401, "energy_above_hull_meV_per_atom": 73, "cohesive_energy_eV_per_atom": 4.3, "band_gap_eV": 0.0, "states_at_fermi_level_per_eV_per_atom": 0.25, "unenhanced_sommerfeld_coefficient_mJ_per_K2_per_mol_of_atoms": 0.58, "density_g_per_cm3": 6.46, "volume_Å3_per_atom": 16.36, "magnetic_order": "none", "formation_energy_with_spin_orbit_eV_per_atom": -0.402, "band_gap_with_spin_orbit_eV": 0.0, "states_at_fermi_level_with_spin_orbit_per_eV_per_atom": 0.25, "dimensions_of_bonding": 2, "is_polar": false, "nearest_neighbours_Å": {"Co–S": 2.24, "Pt–S": 2.36}, "neighbours": {"Co": "6 S (2 at 2.24 and 4 at 2.27 Å) [CoS₆ octahedron, angles 81 to 99°]", "Pt": "6 S (4 at 2.36 and 2 at 2.38 Å) [PtS₆ octahedron, angles 81 to 99°]", "S1": "1 Co at 2.24 Å and 2 Pt at 2.36 Å", "S2": "2 Co at 2.27 Å and 1 Pt at 2.38 Å"}, "shortest_distances_of_other_pairs_Å": {"Co–Co": 3.45, "Pt–Pt": 3.45, "Co–Pt": 3.45}, "lowest_mixture_of_other_formulas": [{"formula": "CoS2", "space_group": "Pa-3", "share_of_atoms": 0.5, "formation_energy_eV_per_atom": -0.504, "structure_is_from": "the Materials Project"}, {"formula": "PtS2", "space_group": "P-3m1", "share_of_atoms": 0.5, "formation_energy_eV_per_atom": -0.444, "structure_is_from": "the Materials Project"}], "energy_above_that_mixture_meV_per_atom": 73}, "structure": {"cell": {"a": 11.236, "b": 3.449, "c": 5.981, "beta": 122.08}, "sites": [["Co", "2a", 0, 0, 0], ["Pt", "2d", 0, 0.5, 0.5], ["S", "4i", 0.1255, 0, 0.4429], ["S", "4i", 0.3786, 0, 0.0315]], "relaxed_in": "r²SCAN+rVV10", "before_relaxation": {"source": "a calculated one from the Alexandria database", "space_group": "C2/m", "cell": {"a": 11.466, "b": 3.489, "c": 6.045, "beta": 121.7}, "sites": [["Co", "2a", 0, 0, 0], ["Pt", "2d", 0, 0.5, 0.5], ["S", "4i", 0.1221, 0, 0.4384], ["S", "4i", 0.3833, 0, 0.0347]]}}, "notes_on_the_results": {"notes": ["Through its 6 S, Co shares edges with 2 Co and 4 Pt. Through its 6 S, Pt shares edges with 4 Co and 2 Pt.", "The strongest bonds, judged by their lengths, form layers, and the shortest contact between those is S–S at 3.04 Å.", "The formation energy is relative to ferromagnetic fcc Co (lower in r²SCAN+rVV10 than its usual form), fcc Pt and orthorhombic S₈.", "No lower state came from starting with parallel or opposed spins."]}, "run_times": {"relaxation_and_ground_state": ["The learned potential PET-OMat, first guess at the structure, which DFT may not use (6 atoms): 8 s on 4 vCPUs (AMD EPYC).", "r²SCAN+rVV10 single point, 7 runs (6 atoms): from 7 s (96 k-points, spin-polarised) to 18 s (320 k-points, spin-polarised, light settings) on 4 vCPUs, summing to 75 s.", "r²SCAN+rVV10 single point, 8 runs (spin-polarised, light settings): from 6 s to 19 s (both of those: 12 atoms, 180 k-points) on 16 vCPUs, summing to 84 s.", "r²SCAN+rVV10 relaxation, 2 runs (6 atoms): 7 s (384 k-points, 7 steps) and 12 s (980 k-points, 6 steps) on 16 vCPUs (AMD EPYC).", "r²SCAN+rVV10 single point with band energies (6 atoms, 480 k-points, bands at 614 k-points): 5 s on 16 vCPUs (AMD EPYC).", "r²SCAN+rVV10 single point with density of states (6 atoms, 189 k-points, 1,512-point k-mesh for the density of states): 6 s on 16 vCPUs (AMD EPYC).", "r²SCAN+rVV10+SOC single point with density of states (6 atoms, 189 k-points, 1,512-point k-mesh for the density of states): 12 s on 16 vCPUs (AMD EPYC).", "Together these used 39 vCPU-minutes."]}}